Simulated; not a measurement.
{"formula": "Cu3InO6", "space_group": "Cmmm", "property": "refractive index and optical absorption", "method": {"name": "r²SCAN by independent particles, moved to HSE06's gap, without excitons, local fields, phonons or spin–orbit coupling", "program": "dft", "known_error": "We have no test on magnets, and in our tests on 54 other crystals with direct gaps over 1.2 eV, it missed the refractive index measured below the gap by 3% on average."}, "notes": ["Spin–orbit coupling, which is left out, may change the gap and this spectrum.", "HSE06 can hold up moments and open a false gap in a compound of more than divalent copper that is really a metal.", "The onsets share the error of HSE06's gap. In our tests on nine magnetic oxides of copper, HSE06's gap was always wider than the measured one, by 1.4 eV on average.", "The remaining notes are on the crystal's structure and ground state.", "r²SCAN can choose the wrong magnetic order, or give one to a crystal that really has none."], "caution": "Some of these results are doubtful; see the notes after them.", "structure": {"cell": {"a": 6.859, "b": 9.628, "c": 3.141}, "sites": [["Cu", "2a", 0, 0, 0], ["Cu", "4f", 0.25, 0.25, 0.5], ["In", "2b", 0.5, 0, 0], ["O", "4j", 0, 0.3475, 0.5], ["O", "8p", 0.1938, 0.1276, 0]], "relaxed_in": "r²SCAN", "starting_structure": "a calculated one from the Alexandria database"}, "values": {"refractive_index_at_long_wavelengths": 3.06, "electronic_permittivity": 9.38, "refractive_index_at_589_nm": 3.92, "refractive_index_at_589_nm_by_polarisation": {"along a": 3.8, "along b": 4.08, "along c": 3.89}, "birefringence_at_long_wavelengths": 0.278, "birefringence_at_589_nm": 0.282, "abbe_number": null, "onset_of_direct_absorption_at_1_per_μm_eV": 1.92, "onset_above_band_gap_eV": 0.08, "onset_of_direct_absorption_at_10_per_μm_eV": 2.33, "direct_absorption_at_589_nm_per_μm": 3.7, "efficiency_of_an_ideal_solar_cell_0.5_μm_thick_by_direct_absorption_percent": 23.2}, "ground_state": {"method": "r²SCAN", "program": "dft", "energy_above_hull_meV_per_atom": 40, "magnetic_order": "antiferromagnetic"}, "notes_on_the_results": {"notes": ["Every transition is moved up by 1.38 eV, which makes the least direct gap 1.89 eV, as in HSE06. The band gap in HSE06 is 1.85 eV, and without phonons nothing is absorbed between the two.", "The transition across r²SCAN's least direct gap is weak: its Kane energy 2|p|²/m is 0.02 eV, as a mean over polarisations (0.03 along a, 0.02 along b and 0.00 along c). That is summed over the 2 transitions within about 0.03 eV of the lowest. No transition at that point up to 3.0 eV higher has a mean Kane energy of 1 eV.", "Some polarisation reaches 1 per μm at 1.91 eV, and at 2.00 eV all of them do, a spread of 0.09 eV. By axis, it is first reached at 1.91 eV along a, 1.93 eV along b and 1.99 eV along c.", "Up to 9 eV, the mean ε₂, smoothed, has peaks of 18 at 2.9 eV, 15 at 3.5 eV and 2.5 at 8.1 eV.", "Light of 589 nm lies above the direct gap, so the index there is the real part of a complex one, which we haven't tested and which can change fast with the wavelength. The mean index rises by 1.0859 from 656 to 486 nm, for an Abbe number of 2.7, which doesn't count, since the crystal absorbs at or near those wavelengths.", "Sunlight (AM1.5G) offers 18.4 mA/cm² above the band gap of 1.85 eV, of which a film 500 nm thick on a mirror, with no reflection at its front, absorbs 16.4. With only the radiative loss of a perfect absorber with that gap, a film's efficiency would be 23.2%. That is as uncertain as the absorption near the edge.", "The shift exceeds the gap that it corrects, so the strength of the absorption near the edge is uncertain. Where that absorption is strong, the index is uncertain too, even at long wavelengths. In a magnet one shift for all transitions is crude, and those within an ion's own shell, which colour many such crystals, are missing.", "The remaining notes are on the crystal's structure and ground state.", "Without a U, the gap in r²SCAN of a compound with moments on an open d shell can be several times too narrow."]}, "run_times": {"this_property": ["HSE06 single point with band energies (20 atoms, 45 k-points, bands at 10 k-points, spin-polarised): 58 s on 16 vCPUs (AMD EPYC).", "r²SCAN single point with independent-particle optics, 2 runs (20 atoms, 192 k-points, spin-polarised): 22 s (1 k-point for the optics, 25 empty bands) and 5.8 min (50 empty bands) on 16 vCPUs (AMD EPYC).", "Together these used 1.9 vCPU-hours."]}}